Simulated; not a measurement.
{"formula": "ScZr3Nb", "space_group": "P-1", "property": "Bader charges", "method": {"name": "r²SCAN, with Bader's analysis of the density", "program": "our DFT code", "known_error": "In our tests on over 100 crystals, our DFT code's and VASP's mean charges of an element differed by 0.01 e in the median, and by about 0.3 e at most, in perchlorates, where our DFT code's match a calculation with all the electrons."}, "notes": ["Sites are numbered by element in the order of the structure's list, and are given only where an element's atoms differ by 0.05 e or more.", "A Bader charge is not an oxidation state: in a salt it's usually smaller, and in an alloy it also counts how the atoms share the space.", "Our own script averages the atoms' charges, and gives any maximum of the density on a bond between two like atoms of a non-metal or metalloid to those atoms.", "Electrons between the atoms, as in an electride, count as an atom's unless the density has a maximum there."], "structure": {"cell": {"a": 3.112, "b": 7.765, "c": 10.035, "alpha": 70.39, "beta": 90.1, "gamma": 78.83}, "sites": [["Sc", "2i", 0.0552, 0.3819, 0.1574], ["Zr", "2i", 0.2514, 0.0133, 0.7465], ["Zr", "2i", 0.3417, 0.7916, 0.5456], ["Zr", "2i", 0.3611, 0.7939, 0.0676], ["Nb", "2i", 0.0488, 0.5875, 0.3643]], "relaxed_in": "r²SCAN", "starting_structure": "a calculated one from the Alexandria database"}, "values": {"mean_charges_e": {"Sc": 1.1, "Zr": -0.06, "Nb": -0.93}, "charges_of_unlike_sites_e": {"Zr1": -0.61, "Zr2": 0.45, "Zr3": -0.01}, "mean_basin_volumes_Å3": {"Sc": 14.5, "Zr": 23.9, "Nb": 25.7}}, "ground_state": {"method": "r²SCAN", "program": "our DFT code", "energy_above_hull_meV_per_atom": 89, "magnetic_order": "none"}, "run_times": {"this_property": ["Our DFT code, r²SCAN single point with Bader charges (10 atoms, 432 k-points): 25 s on 16 vCPUs (AMD EPYC)."]}}